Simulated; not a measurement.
{"formula": "KY3Ag2Se6", "space_group": "C2/m", "property": "band gap", "method": {"name": "HSE06, without phonons or spin–orbit coupling, but for the values that name the coupling", "program": "dft", "known_error": "In our tests on 80 compounds of Cu or Ag, HSE06 missed the measured gap by 0.35 eV on average, and was usually too narrow."}, "notes": ["Coordinates of k are in the reciprocal axes of the conventional cell."], "structure": {"cell": {"a": 18.871, "b": 4.127, "c": 8.186, "beta": 105}, "sites": [["K", "2a", 0, 0, 0], ["Ag", "4i", 0.3125, 0, 0.6763], ["Y", "2c", 0, 0, 0.5], ["Y", "4i", 0.3294, 0, 0.1828], ["Se", "4i", 0.1601, 0, 0.5622], ["Se", "4i", 0.1741, 0, 0.072], ["Se", "4i", 0.4846, 0, 0.2627]], "relaxed_in": "r²SCAN+rVV10", "starting_structure": "a calculated one from the Alexandria database"}, "values": {"band_gap_eV": 2.47, "gap_type": "indirect", "valence_top_at": "zone-boundary point k = (1, 0, −0.5)", "conduction_bottom_at": "zone-boundary point k = (1, 0, 0)", "least_direct_gap_eV": 2.83, "least_direct_gap_at": "Γ", "band_gap_with_spin_orbit_eV": 2.43}, "ground_state": {"method": "r²SCAN+rVV10", "program": "dft", "energy_above_hull_meV_per_atom": 58, "band_gap_eV": 1.94, "magnetic_order": "none"}, "notes_on_the_results": {"notes": ["The gap with spin–orbit coupling is HSE06's, less the 0.04 eV that the coupling takes from the gap in r²SCAN on this structure."]}, "run_times": {"this_property": ["HSE06 single point with band energies (12 atoms, 36 k-points, bands at 7 k-points): 19 s on 16 vCPUs (AMD EPYC).", "r²SCAN single point, 2 runs (12 atoms): 10 s (36 k-points) and 20 s (135 k-points) on 4 vCPUs (Intel Xeon).", "r²SCAN single point with band energies (12 atoms, 36 k-points, bands at 87 k-points): 6 s on 16 vCPUs (AMD EPYC).", "r²SCAN single point with band energies, 3 runs (12 atoms, 36 k-points): from 11 s (bands at 11 k-points) to 23 s (bands at 45 k-points) on 4 vCPUs (Intel Xeon), summing to 47 s.", "r²SCAN+SOC single point with band energies (12 atoms, 36 k-points, with a search for the band edges over many further k-points): 10 s on 16 vCPUs (AMD EPYC).", "Together these used 14 vCPU-minutes.", "Of these, the runs added for a study of the band edges with spin–orbit coupling (methods run: r²SCAN, r²SCAN+SOC) used 9.4 vCPU-minutes.", "A calculation may also rest on runs that weren't added for it."]}}